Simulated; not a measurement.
{"material": "amorphous Al₀.₅Ga₀.₅O₁.₀₉N₀.₂₇ on Ge", "family": "amorphous insulators on silicon, germanium and other cubic channels", "design": {"channel": "Ge", "host": "Al", "guest": "Ga", "share": 0.5, "nitrogen": 0.2}, "what": "one cell of amorphous Al₀.₅Ga₀.₅O₁.₀₉N₀.₂₇", "formula": "Al27Ga27N14O60", "method": "Quenched from the melt with the learned potential PET-MAD, which also gave the vibrations, and relaxed with its cell in r²SCAN (our DFT code). The gap with vibrations is from one snapshot, so its difference from the gap at rest is noisy. A gap is at Γ. It passes over one filled level for every 20 anions, and up to as many empty ones that are spread over fewer than ten atoms. The optical permittivity is from r²SCAN in VASP.", "check_against_measurements": {"summary": "This method failed its check, against internal photoemission from one group on 12 channels and photoemission from seven groups on silicon. Between channels, a change in the insulator's conduction edge over the channel's valence edge was 0.68 eV off (root mean square), where 0.5 was allowed and predicting no change gives 0.70. A change of insulator was 0.69 eV off for electrons, against 0.64, and 0.87 for holes, against 0.92. Without silica, both were about twice as far off as predicting no change. Against internal photoemission, the conduction edges of insulators other than silica lay 0.5 eV too low on silicon, on average, and 0.5 eV too high on germanium. Barriers for holes were 0.7 eV too high on average, and Al₂O₃'s and HfO₂'s on silicon 0.9 to 2.3 eV too high. Nine of the alloy channels weren't compared, SiGe among them. The channel's gap, which the barrier for electrons subtracts, is unchecked, as are the density, the permittivity and the bonds.", "properties": {}}, "caveats": ["By our own rule, a cell is partly crystallised if its cations' strongest Bragg peak is over half a perfect crystal's. Glassy ones have 0.15 to 0.4 of it, and some lie between.", "The hybrid's gaps of these glasses can miss those of real films by about 2 eV either way. Silica's is 9.9 eV against a measured 8.9 (Afanas'ev and Stesmans, 2000)."], "quench_ps": 14.7, "partly_crystallised": false, "density_g_cm3": 4.03, "optical_permittivity_zz": 3.333, "gap_ev": {"r2scan": 3.008, "hse06": 4.066, "dielectric_dependent_pbe0": 5.263, "dielectric_dependent_pbe0_with_vibrations": 4.975}, "cations": {"Al": {"anions_around": 4.259, "median_bond_angstrom": 1.792}, "Ga": {"anions_around": 4.222, "median_bond_angstrom": 1.909}}, "largest_force_left_ev_angstrom": 0.037, "structure_from_learned_potential": {"lattice_angstrom": [[11.561, 0.0, 0.0], [0.0, 11.561, 0.0], [0.0, 0.0, 11.561]], "sites_fractional": [["O", 0.0525, 0.8234, 0.9908], ["Ga", 0.2813, 0.556, 0.1949], ["O", 0.0164, 0.136, 0.951], ["Al", 0.9029, 0.8974, 0.0172], ["O", 0.9564, 0.6546, 0.5664], ["O", 0.7249, 0.6574, 0.8271], ["O", 0.3758, 0.5548, 0.8289], ["O", 0.3946, 0.7555, 0.28], ["Al", 0.6991, 0.8801, 0.3777], ["Al", 0.8172, 0.1749, 0.7076], ["O", 0.9738, 0.5776, 0.1074], ["O", 0.302, 0.7576, 0.8854], ["O", 0.933, 0.3512, 0.5794], ["O", 0.769, 0.5847, 0.1806], ["Ga", 0.5675, 0.324, 0.6083], ["O", 0.5737, 0.9094, 0.3031], ["Ga", 0.7913, 0.3605, 0.5047], ["N", 0.1636, 0.5656, 0.9676], ["Al", 0.8843, 0.7367, 0.459], ["Al", 0.3754, 0.6826, 0.4245], ["Al", 0.4308, 0.8932, 0.3352], ["Ga", 0.1077, 0.5719, 0.8134], ["Ga", 0.4438, 0.7483, 0.1315], ["Ga", 0.0805, 0.4521, 0.061], ["Al", 0.4517, 0.4451, 0.3365], ["Al", 0.3149, 0.0117, 0.1276], ["O", 0.5215, 0.1757, 0.5508], ["Al", 0.715, 0.8436, 0.1299], ["Ga", 0.1201, 0.6114, 0.5472], ["Al", 0.4606, 0.2227, 0.1986], ["O", 0.3128, 0.8304, 0.6715], ["O", 0.3721, 0.3342, 0.2566], ["O", 0.5932, 0.2766, 0.1501], ["N", 0.2036, 0.7242, 0.4585], ["Al", 0.9095, 0.2428, 0.9754], ["O", 0.2611, 0.2224, 0.4196], ["O", 0.9465, 0.395, 0.9941], ["O", 0.9237, 0.0877, 0.3533], ["O", 0.3982, 0.8424, 0.472], ["Al", 0.3194, 0.6185, 0.9514], ["Ga", 0.0616, 0.098, 0.1141], ["O", 0.1867, 0.636, 0.6967], ["N", 0.1619, 0.4572, 0.5167], ["O", 0.7496, 0.951, 0.0269], ["Al", 0.6239, 0.5725, 0.1214], ["Al", 0.8697, 0.0265, 0.4839], ["Ga", 0.0796, 0.3222, 0.5121], ["Ga", 0.8291, 0.9429, 0.7209], ["O", 0.7291, 0.5023, 0.4865], ["Ga", 0.1869, 0.0419, 0.3618], ["O", 0.5479, 0.0783, 0.9682], ["O", 0.366, 0.0128, 0.8703], ["O", 0.4132, 0.8978, 0.0747], ["O", 0.9063, 0.8862, 0.4402], ["O", 0.9946, 0.6933, 0.8049], ["O", 0.518, 0.6999, 0.693], ["O", 0.8907, 0.264, 0.8064], ["O", 0.1787, 0.4182, 0.1813], ["Ga", 0.6252, 0.319, 0.9958], ["Ga", 0.6998, 0.0704, 0.9371], ["O", 0.5325, 0.6329, 0.4548], ["Ga", 0.4047, 0.1719, 0.9293], ["Al", 0.5299, 0.5807, 0.6006], ["Ga", 0.087, 0.0531, 0.6333], ["O", 0.1902, 0.0206, 0.0412], ["O", 0.7151, 0.0103, 0.4663], ["O", 0.0849, 0.4135, 0.7758], ["O", 0.7383, 0.7267, 0.4024], ["Al", 0.4112, 0.227, 0.4469], ["O", 0.5755, 0.8592, 0.8708], ["O", 0.1209, 0.2184, 0.6424], ["N", 0.1779, 0.9938, 0.5153], ["N", 0.4894, 0.3053, 0.9075], ["O", 0.8438, 0.499, 0.7519], ["O", 0.327, 0.3609, 0.7003], ["Ga", 0.3496, 0.6798, 0.7198], ["O", 0.3241, 0.9882, 0.2795], ["N", 0.5799, 0.4597, 0.7075], ["O", 0.4998, 0.1597, 0.3351], ["Al", 0.1976, 0.2909, 0.2888], ["Al", 0.1958, 0.3008, 0.7486], ["O", 0.9627, 0.7019, 0.3234], ["O", 0.83, 0.3766, 0.2031], ["Al", 0.6602, 0.591, 0.385], ["O", 0.8498, 0.7719, 0.0896], ["O", 0.6064, 0.7317, 0.1198], ["N", 0.7745, 0.8053, 0.6589], ["O", 0.7881, 0.8963, 0.2555], ["Ga", 0.8588, 0.669, 0.7156], ["Al", 0.4832, 0.9437, 0.9429], ["Al", 0.7032, 0.5097, 0.8257], ["O", 0.7236, 0.2657, 0.6226], ["Ga", 0.1223, 0.7611, 0.325], ["O", 0.1726, 0.6829, 0.1907], ["Al", 0.9361, 0.947, 0.2824], ["Al", 0.259, 0.8605, 0.5334], ["Al", 0.837, 0.4727, 0.0832], ["O", 0.2419, 0.21, 0.8647], ["O", 0.3402, 0.5481, 0.3424], ["N", 0.4552, 0.3798, 0.4846], ["Ga", 0.3147, 0.4405, 0.5541], ["Al", 0.0348, 0.8391, 0.8398], ["O", 0.9564, 0.9809, 0.1326], ["N", 0.6922, 0.4728, 0.9925], ["Al", 0.8882, 0.6713, 0.1951], ["N", 0.589, 0.4952, 0.2678], ["N", 0.3992, 0.5984, 0.085], ["Ga", 0.1515, 0.0796, 0.8948], ["Ga", 0.6401, 0.7756, 0.7585], ["O", 0.0908, 0.9137, 0.2934], ["Al", 0.9399, 0.3849, 0.7311], ["Ga", 0.4466, 0.4158, 0.8022], ["O", 0.373, 0.5905, 0.5792], ["O", 0.7374, 0.0662, 0.7814], ["Ga", 0.0927, 0.6881, 0.0521], ["Ga", 0.6351, 0.1451, 0.4309], ["O", 0.3798, 0.1469, 0.0951], ["O", 0.0461, 0.2994, 0.3562], ["Ga", 0.9062, 0.2427, 0.2842], ["Ga", 0.6831, 0.3587, 0.261], ["Ga", 0.2775, 0.8969, 0.8065], ["O", 0.9556, 0.2163, 0.1343], ["N", 0.9138, 0.0635, 0.6308], ["O", 0.9036, 0.9104, 0.8616], ["O", 0.7554, 0.215, 0.9816], ["O", 0.1657, 0.1456, 0.2337], ["N", 0.1274, 0.9611, 0.7816], ["N", 0.7472, 0.26, 0.3785]]}, "structure_after_r2scan": {"lattice_angstrom": [[11.572, 0.114, -0.334], [0.114, 11.578, 0.232], [-0.334, 0.232, 11.599]], "sites_fractional": [["O", 0.0506, 0.8199, 0.9965], ["Ga", 0.2985, 0.5228, 0.1943], ["O", 0.0217, 0.1407, 0.9513], ["Al", 0.9034, 0.8939, 0.012], ["O", 0.9579, 0.6558, 0.5677], ["O", 0.7268, 0.6597, 0.8332], ["O", 0.3848, 0.5636, 0.8365], ["O", 0.3943, 0.7588, 0.2867], ["Al", 0.7037, 0.885, 0.377], ["Al", 0.8239, 0.1749, 0.7038], ["O", 0.979, 0.5726, 0.1018], ["O", 0.2747, 0.7592, 0.91], ["O", 0.9322, 0.3572, 0.5837], ["O", 0.7724, 0.5826, 0.1629], ["Ga", 0.5717, 0.3222, 0.6122], ["O", 0.5661, 0.9182, 0.3265], ["Ga", 0.791, 0.36, 0.5011], ["N", 0.1687, 0.5558, 0.9706], ["Al", 0.8914, 0.7308, 0.4481], ["Al", 0.3691, 0.6801, 0.427], ["Al", 0.4277, 0.8912, 0.349], ["Ga", 0.111, 0.5717, 0.8138], ["Ga", 0.4413, 0.7493, 0.1416], ["Ga", 0.0785, 0.4475, 0.0587], ["Al", 0.4688, 0.4613, 0.345], ["Al", 0.3249, 0.0158, 0.1337], ["O", 0.5273, 0.173, 0.5492], ["Al", 0.7176, 0.8414, 0.1202], ["Ga", 0.1184, 0.6099, 0.5491], ["Al", 0.4634, 0.2446, 0.1916], ["O", 0.3086, 0.8239, 0.682], ["O", 0.4006, 0.3746, 0.2339], ["O", 0.6021, 0.2785, 0.149], ["N", 0.2017, 0.7216, 0.4608], ["Al", 0.9091, 0.2434, 0.9711], ["O", 0.2696, 0.2496, 0.4106], ["O", 0.9414, 0.3953, 0.9894], ["O", 0.9233, 0.0819, 0.3456], ["O", 0.3912, 0.8343, 0.4814], ["Al", 0.3222, 0.6185, 0.9564], ["Ga", 0.0586, 0.0946, 0.1127], ["O", 0.1918, 0.6275, 0.6976], ["N", 0.158, 0.4591, 0.5118], ["O", 0.7462, 0.9427, 0.008], ["Al", 0.6194, 0.5769, 0.119], ["Al", 0.8751, 0.025, 0.479], ["Ga", 0.0728, 0.3288, 0.5174], ["Ga", 0.825, 0.945, 0.7164], ["O", 0.7311, 0.504, 0.4963], ["Ga", 0.1751, 0.0211, 0.3574], ["O", 0.5481, 0.0768, 0.9597], ["O", 0.3571, 0.0116, 0.877], ["O", 0.4209, 0.9037, 0.0829], ["O", 0.8998, 0.8824, 0.4338], ["O", 0.0006, 0.6978, 0.8028], ["O", 0.5203, 0.6952, 0.6881], ["O", 0.8921, 0.265, 0.8037], ["O", 0.1742, 0.4012, 0.1856], ["Ga", 0.6266, 0.3196, 0.9946], ["Ga", 0.6985, 0.0747, 0.9266], ["O", 0.5321, 0.6266, 0.4538], ["Ga", 0.4033, 0.1745, 0.9317], ["Al", 0.533, 0.5767, 0.6009], ["Ga", 0.0905, 0.053, 0.6353], ["O", 0.1931, 0.0231, 0.0517], ["O", 0.722, 0.0148, 0.4618], ["O", 0.0851, 0.4145, 0.7747], ["O", 0.7413, 0.7278, 0.3987], ["Al", 0.4168, 0.2338, 0.4437], ["O", 0.5497, 0.8469, 0.8676], ["O", 0.1258, 0.2182, 0.6414], ["N", 0.1736, 0.9915, 0.5161], ["N", 0.4841, 0.3083, 0.9132], ["O", 0.8423, 0.5055, 0.7542], ["O", 0.3255, 0.3665, 0.6993], ["Ga", 0.3544, 0.6709, 0.7113], ["O", 0.3191, 0.9868, 0.2848], ["N", 0.5807, 0.4554, 0.7124], ["O", 0.4979, 0.1768, 0.3308], ["Al", 0.1661, 0.2829, 0.2966], ["Al", 0.1973, 0.3044, 0.7468], ["O", 0.9642, 0.6918, 0.3198], ["O", 0.8305, 0.3753, 0.1999], ["Al", 0.6632, 0.597, 0.3917], ["O", 0.8538, 0.7741, 0.0941], ["O", 0.6052, 0.7372, 0.123], ["N", 0.7625, 0.8103, 0.6637], ["O", 0.7755, 0.9051, 0.2467], ["Ga", 0.8545, 0.6753, 0.7211], ["Al", 0.4823, 0.9431, 0.9467], ["Al", 0.7026, 0.5123, 0.8265], ["O", 0.7262, 0.2689, 0.6196], ["Ga", 0.1252, 0.746, 0.3172], ["O", 0.1803, 0.6674, 0.1932], ["Al", 0.9275, 0.945, 0.2737], ["Al", 0.2545, 0.8546, 0.5385], ["Al", 0.8342, 0.4706, 0.0759], ["O", 0.2426, 0.2117, 0.8671], ["O", 0.3418, 0.5483, 0.3477], ["N", 0.4619, 0.3822, 0.4877], ["Ga", 0.3143, 0.4376, 0.5423], ["Al", 0.0395, 0.841, 0.8445], ["O", 0.9493, 0.9822, 0.1252], ["N", 0.6875, 0.4722, 0.9879], ["Al", 0.895, 0.6593, 0.1874], ["N", 0.6017, 0.5061, 0.2719], ["N", 0.4091, 0.5986, 0.0922], ["Ga", 0.1559, 0.0796, 0.8991], ["Ga", 0.6337, 0.7782, 0.7625], ["O", 0.0822, 0.901, 0.2911], ["Al", 0.9369, 0.3905, 0.7329], ["Ga", 0.4466, 0.4198, 0.8015], ["O", 0.3747, 0.5856, 0.5765], ["O", 0.7383, 0.0705, 0.774], ["Ga", 0.1045, 0.682, 0.0511], ["Ga", 0.6353, 0.1482, 0.4293], ["O", 0.3845, 0.153, 0.0991], ["O", 0.0308, 0.2955, 0.365], ["Ga", 0.8993, 0.2373, 0.2786], ["Ga", 0.6863, 0.3649, 0.2584], ["Ga", 0.2765, 0.8904, 0.8147], ["O", 0.952, 0.2145, 0.1315], ["N", 0.9157, 0.0636, 0.6275], ["O", 0.9069, 0.9124, 0.858], ["O", 0.7551, 0.215, 0.9731], ["O", 0.1498, 0.1406, 0.2447], ["N", 0.1281, 0.9638, 0.7858], ["N", 0.7491, 0.2605, 0.3789]]}, "run_times": ["r²SCAN and HSE06 on the channel's crystal in our DFT code (8 atoms): 44 s on 16 vCPUs (Intel Xeon).", "melt, quench and vibrations of the glass with PET-MAD, 6 runs (128 atoms): 2,276 to 3,330 s each on 4 vCPUs (AMD EPYC).", "r²SCAN relaxation of the glass in our DFT code, 6 runs (128 atoms): 139 to 602 s each on 16 vCPUs (AMD EPYC, Intel Xeon).", "levels of the glass in our DFT code, once with HSE06 and twice with dielectric-dependent PBE0, 6 runs (128 atoms): 248 to 465 s each on 16 vCPUs (AMD EPYC, Intel Xeon).", "melt and quench of the insulator on the channel with PET-MAD, 10 runs (263 atoms): 758 to 1,492 s each on 16 vCPUs (AMD EPYC, Intel Xeon).", "r²SCAN relaxation of the stack in our DFT code, 10 runs (263 atoms): 304 to 744 s each on 16 vCPUs (AMD EPYC, Intel Xeon)."]}